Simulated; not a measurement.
{"formula": "MnGaSn2S5", "space_group": "Cmc2_1", "property": "orbital make-up of the electronic states", "method": {"name": "r²SCAN+rVV10, with Löwdin's projections of the states", "program": "our DFT code", "known_error": "In our tests on 61 crystals, our DFT code and VASP agreed within 0.05 eV on a centre and 1 point on a share nine times in ten, but another choice of orbitals often changes a share by 10 to 60% of itself, and typically moves a centre by 0.1 eV, or by 0.3 for an early metal's d and 0.7 for a metal's p."}, "notes": ["Our DFT code projects the states on free atoms' orbitals, made orthogonal by Löwdin's method, and our own script averages over energy, so counts and shares are approximate.", "A shell's centre is the mean energy of the middle 80% of its filled states, over all its element's atoms, and its marks are the means around their 10% and 90% points. Its count includes its share of the bonds, so a formally empty shell has one too.", "Energies are from the Fermi level, and states are counted down to −12 eV, or −17 for Ga 4s, Ga 4p, Sn 5s, Sn 5p and S 3p. A shell may have gaps between its marks, so its centre is a mean and needn't be a level. Weight in a distant band can pull a mark far out, and the centre too.", "Densities of states are of both spins, and are converged to about 5%, except beside narrow peaks and in dips. Those at the Fermi level are averaged over about 0.1 eV, so beside a steep edge they take in its tail.", "The rest of the states lies in shells that aren't named, such as most elements' outer s, or in no orbital, as between the atoms. Most metals' empty p shells aren't projected on, so their neighbours' counts and shares take in part of that weight.", "These states are calculated without spin–orbit coupling, which would split Sn 5p.", "The remaining notes are on the crystal's structure and ground state.", "r²SCAN+rVV10 can give a metal moments that are too large, or that the real one lacks, and can choose the wrong order."], "caution": "The crystal's structure or ground state is in some doubt; see the notes after the results.", "values": {"filled_shells": {"Mn 3d": {"electrons_per_atom": 5.3, "centre_eV": -3.53, "lower_mark_eV": -4.9, "upper_mark_eV": -1.7}, "Ga 4s": {"electrons_per_atom": 1.0, "centre_eV": -8.75, "lower_mark_eV": -14.6, "upper_mark_eV": -5.2}, "Ga 4p": {"electrons_per_atom": 1.7, "centre_eV": null, "lower_mark_eV": null, "upper_mark_eV": -2.9}, "Sn 5s": {"electrons_per_atom": 1.8, "centre_eV": -5.7, "lower_mark_eV": -9.5, "upper_mark_eV": -1.1}, "Sn 5p": {"electrons_per_atom": 1.7, "centre_eV": null, "lower_mark_eV": null, "upper_mark_eV": -1.4}, "S 3p": {"electrons_per_atom": 4.6, "centre_eV": -3.43, "lower_mark_eV": -6.3, "upper_mark_eV": -1.4}}, "states_at_the_fermi_level_per_eV_per_atom": 0.058, "mean_states_per_eV_per_atom_in_ranges_from_the_fermi_level": {"−1.5 to 0 eV": 0.3, "−0.3 to 0 eV": 0.061, "0 to 0.3 eV": 0.14, "0 to 1.5 eV": 0.095}, "shares_at_the_fermi_level_percent": {"S 3p": 53, "Mn 3d": 21, "Sn 5s": 13, "Sn 5p": 7, "Ga 4p": 1, "the rest": 5}, "states_at_the_fermi_level_per_eV_per_atom_of_its_element": {"Mn 3d": 0.11, "Ga 4s": 0.002, "Ga 4p": 0.004, "Sn 5s": 0.034, "Sn 5p": 0.019, "S 3p": 0.056}}, "structure": {"cell": {"a": 3.63, "b": 18.105, "c": 11.923}, "sites": [["Mn", "4a", 0, 0.2173, 0], ["Ga", "4a", 0, 0.4354, 0.4326], ["Sn", "4a", 0, 0.104, 0.2711], ["Sn", "4a", 0, 0.1324, 0.6335], ["S", "4a", 0, 0.0399, 0.0417], ["S", "4a", 0, 0.2836, 0.6326], ["S", "4a", 0, 0.3142, 0.3744], ["S", "4a", 0, 0.3535, 0.9789], ["S", "4a", 0, 0.4983, 0.2689]], "relaxed_in": "r²SCAN+rVV10", "starting_structure": "a calculated one from the Alexandria database"}, "ground_state": {"method": "r²SCAN+rVV10", "program": "our DFT code", "energy_above_hull_meV_per_atom": 59, "magnetic_order": "antiferromagnetic"}, "notes_on_the_results": {"notes": ["Part of Ga 4p lies far down, among the s bands, which pull its lower mark down to −13.8 eV, and can pull its centre too, which comes out at −7.39 eV, so neither is given as a value.", "Part of Sn 5p lies far down, among the s bands, which pull its lower mark down to −13.4 eV, and can pull its centre too, which comes out at −4.77 eV, so neither is given as a value.", "Within 1.5 eV of the Fermi level the density of states, per eV and atom and averaged over about 0.1 eV, is highest (0.55) at −1.25 eV. Unaveraged, it is under 0.002, as in a gap or a very light band, from about +0.61 to +1.26 eV.", "The remaining notes are on the crystal's structure and ground state.", "The ground state's bands, in r²SCAN+rVV10, touch or overlap only slightly, and that functional can close a real gap."]}, "run_times": {"this_property": ["Our DFT code, r²SCAN+rVV10 single point with density of states (36 atoms, 60 k-points, 432-point k-mesh for the density of states, spin-polarised): 9.7 min on 16 vCPUs (AMD EPYC)."]}}